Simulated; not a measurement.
{"material": "amorphous SiO₂/largely crystalline HfO₂ with an oxide layer of 75% P and 25% Dy", "family": "dipole layers between amorphous silica and largely crystalline hafnia", "design": {"dopant": "Dy", "codopant": "P", "share": 75}, "added_cations_1e14_per_cm2": {"Dy": 1.81, "P": 5.44}, "method": "Learned potentials made this structure. NEP89 quenched the two films, and PET-MAD relaxed them, and then, with every mass set to 25 u, melted the middle of the stack at 5000 K, held it at 3200 K for 4.5 ps, cooled it to 1400 K in 9 ps and then to 100 K, and relaxed it. r²SCAN in our DFT code at 500 eV (PAW, Γ point, dipole correction) then relaxed it for up to 12 steps, towards 0.12 eV/Å. Atoms tagged 0 stayed where the potentials put them, and those tagged 2 moved as one body. The undoped stacks' and crystalline oxides' values were calculated beforehand in our DFT code, with the same PAW files. A threshold shift is the vacuum step of a blank, which is the same stack with a layer of HfO₂, less this stack's. The learned potential is poor for open 4f shells, so it melted Y in place of Dy, and only the DFT relaxation tells the two apart. There Dy is trivalent, with its 4f electrons held in the core, so their levels are left out of the gap. In trials with P alone, no chain of bonds joined the silica to the hafnia in 3 of 16 cells. The shift of such a cell is that of two separate faces with the oxide between them, and not of a bonded gate stack.", "check_against_measurements": "This method missed its check: for six elements, differences between mean shifts were 0.32 V off, where 0.25 was allowed and predicting no change gives 0.44. That supports a large change's direction, and not its size. The other quantities are unchecked. Measured with Dy alone, in other stacks: about −0.25 V from a 1 nm cap, of which an unknown share reached the interface (Van Elshocht et al., Journal of Vacuum Science and Technology B 27, 209, 2009). No measured shift was compared for P.", "limits": "There is no silicon channel, gate metal or fixed charge, and the layer was put at the interface by hand. The potentials have no explicit long-range electrostatics. PET-MAD's energies favour large dipoles more than r²SCAN's do, so it probably exaggerates differences between layers. The slab's free faces can set its gap. The melt's height is fixed by an assumed volume for each oxide, which the added thickness mostly repeats.", "note": "This is one small glass. Its step scatters from glass to glass by 0.6 to 1.2 V, depending on the layer, so only the mean of many is a prediction. A state's shares are as our DFT code divides it among the atoms, and another division would give other shares.", "caution": "Some of these results are doubtful; see the notes after them.", "zero_of_the_shifts": "The blank only adds HfO₂ to HfO₂, which should shift nothing, yet its vacuum step lies 0.26 ± 0.05 V from that of the stack with no layer, for an unknown cause. So the zero of these shifts is unsure by about that much, and those from the blank were mostly more negative than the measured ones.", "threshold_shift_of_all_cells_V": {"mean": -0.463, "standard_error": 0.103, "cells": 126, "mean_from_the_stack_with_no_layer": -0.189}, "r2SCAN": {"vacuum_step_hafnia_less_silica_eV": -0.344, "slab_gap_eV": 4.536, "highest_filled_state_shares": {"Si": 0.0, "O": 0.95, "Hf": 0.05, "P": 0.0, "Dy": 0.0}, "lowest_empty_state_shares": {"Si": 0.0, "O": 0.39, "Hf": 0.61, "P": 0.0, "Dy": 0.0}, "threshold_shift_V": -1.028, "largest_force_left_eV_per_angstrom": 0.115, "dopants": {"Dy": {"effective_coordination_number": 6.31, "oxygen_bond_angstrom": 2.269, "share_of_its_oxygens_on_Si": 0.0, "share_of_its_oxygens_on_Hf": 0.67}, "P": {"effective_coordination_number": 3.92, "oxygen_bond_angstrom": 1.534, "share_of_its_oxygens_on_Si": 0.35, "share_of_its_oxygens_on_Hf": 0.39}}, "Si_O_Si_bridges": 43, "oxygens_on_one_Si": 10, "O_O_bonds": 0}, "structure_from_the_learned_potentials": {"cell_angstrom": [10.5, 10.5, 30.0], "elements": "Si Si Si O Si O Si O O O O Si Si Si Si O O Si O Si Si O O Si O Si O O Si O O Si O Si O Si Si O Si Si Si O O O O O O O O Si O O O O Si O O O O O O O O O O O O O O O O O O Hf Hf O O O O O O O O O Hf O O O O O O O O Hf O O O Hf O Hf O O Hf O Hf Hf Hf O O O Hf O O Hf Hf O O Hf O O Hf Hf O O O Hf Hf O O Hf Hf O Hf O O O O Hf Hf O O Hf O O P Dy O O O O O P P O O O P O P P O O O O O Dy O O O O", "tags": "10111100011101110101110110100110100001000111000001010100100100000101011121111211211122212221211122121122112222222211222211212111121121211212122111111111111111111111111111", "positions_angstrom": [[2.966, 7.181, 11.21], [4.583, 10.281, 6.194], [5.566, 6.102, 11.145], [0.889, 0.335, 11.149], [8.841, 9.215, 13.551], [8.282, 3.939, 10.186], [7.96, 3.932, 8.58], [3.571, 0.845, 5.436], [2.392, 4.998, 7.698], [3.156, 3.807, 16.333], [5.996, 6.85, 9.778], [7.935, 6.294, 13.166], [2.43, 1.911, 5.953], [3.052, 2.448, 15.394], [4.378, 3.249, 10.477], [3.132, 0.623, 9.948], [4.439, 0.126, 7.797], [1.666, 4.5, 11.702], [9.932, 1.533, 7.452], [9.272, 4.925, 11.023], [9.89, 10.281, 10.864], [4.414, 6.976, 11.881], [4.771, 2.489, 8.975], [2.419, 10.389, 11.198], [5.213, 4.585, 10.668], [3.667, 1.329, 8.599], [3.194, 6.605, 9.711], [2.744, 3.464, 5.525], [8.448, 7.494, 6.751], [8.337, 7.821, 12.908], [3.15, 0.572, 12.536], [3.612, 7.319, 6.481], [1.962, 6.103, 11.901], [7.721, 10.218, 6.013], [0.664, 5.128, 5.832], [2.115, 6.365, 8.53], [6.062, 6.389, 8.22], [3.829, 2.614, 13.916], [2.249, 4.91, 6.073], [8.604, 1.15, 8.306], [9.87, 1.815, 5.849], [2.821, 3.657, 10.85], [10.116, 8.782, 10.281], [8.987, 6.388, 10.338], [9.361, 3.34, 5.511], [0.924, 1.578, 5.384], [7.606, 2.42, 8.121], [9.434, 7.773, 8.029], [8.337, 8.736, 5.711], [9.906, 7.404, 9.497], [4.711, 6.505, 7.36], [1.502, 2.22, 14.99], [7.852, 10.403, 7.625], [9.148, 10.157, 12.282], [9.651, 4.77, 6.255], [9.295, 4.494, 7.828], [0.729, 6.519, 9.276], [6.132, 10.405, 5.667], [3.072, 6.178, 5.425], [8.998, 5.197, 12.608], [4.128, 8.732, 5.895], [7.008, 7.414, 7.445], [8.808, 6.131, 5.921], [6.715, 4.896, 8.209], [2.352, 7.602, 7.491], [10.137, 2.192, 13.249], [8.712, 0.802, 5.269], [2.564, 8.765, 11.267], [2.51, 1.845, 7.58], [9.075, 0.723, 9.811], [6.621, 5.951, 12.328], [0.275, 4.338, 10.901], [8.695, 1.623, 24.657], [3.753, 6.701, 20.413], [6.134, 8.772, 18.257], [7.422, 1.339, 20.147], [9.851, 10.203, 18.689], [8.665, 3.374, 22.703], [3.652, 5.193, 18.423], [9.835, 5.207, 21.175], [1.01, 8.609, 24.731], [6.395, 1.999, 16.334], [10.146, 3.74, 19.231], [9.854, 8.686, 21.063], [4.82, 5.111, 23.187], [8.699, 8.615, 24.667], [8.662, 10.362, 22.711], [4.83, 5.052, 20.996], [5.939, 3.364, 22.891], [3.449, 1.616, 24.669], [8.668, 6.873, 22.702], [2.7, 8.501, 18.181], [0.695, 6.867, 22.902], [3.713, 3.406, 20.454], [1.816, 7.146, 20.127], [7.547, 5.288, 20.214], [3.451, 8.606, 24.657], [7.409, 6.864, 24.283], [4.276, 1.577, 21.084], [10.075, 5.119, 23.188], [7.721, 3.291, 18.498], [2.529, 2.999, 18.701], [7.404, 3.369, 24.283], [3.416, 6.845, 22.709], [8.542, 7.008, 20.555], [3.584, 10.263, 20.539], [10.075, 8.614, 23.2], [3.41, 10.368, 22.712], [3.41, 3.355, 22.703], [3.449, 5.102, 24.663], [10.076, 1.617, 23.195], [1.008, 1.617, 24.726], [1.006, 5.117, 24.721], [7.407, 10.366, 24.291], [8.816, 10.458, 20.577], [0.276, 8.1, 16.887], [0.687, 3.367, 22.905], [2.16, 10.362, 24.301], [6.26, 8.612, 24.715], [0.688, 10.364, 22.917], [8.624, 3.374, 20.413], [6.465, 1.72, 18.343], [6.254, 5.115, 24.712], [2.305, 4.818, 20.769], [8.696, 5.123, 24.654], [6.34, 0.21, 15.577], [3.239, 9.902, 16.946], [1.727, 10.013, 20.226], [4.702, 10.342, 18.762], [2.159, 6.858, 24.294], [0.906, 8.58, 19.062], [5.279, 7.099, 19.054], [4.818, 1.616, 23.193], [4.424, 8.538, 21.082], [6.256, 1.622, 24.716], [9.792, 1.643, 21.068], [7.124, 10.399, 17.53], [4.827, 8.61, 23.19], [0.727, 5.376, 19.762], [5.934, 10.366, 22.907], [7.503, 8.689, 19.843], [2.159, 3.363, 24.292], [5.941, 6.861, 22.892], [10.144, 10.349, 16.124], [0.437, 9.023, 15.715], [6.063, 5.008, 18.563], [1.46, 0.437, 17.682], [7.83, 9.923, 14.548], [10.302, 4.004, 15.073], [4.859, 2.189, 11.682], [5.396, 0.682, 13.662], [10.46, 0.55, 17.517], [4.344, 1.485, 12.97], [9.799, 1.857, 17.37], [9.965, 6.924, 19.15], [1.506, 3.932, 13.214], [2.666, 4.211, 17.769], [8.104, 5.573, 17.154], [7.139, 6.324, 16.219], [0.464, 3.064, 14.08], [1.296, 4.922, 17.656], [5.149, 3.055, 19.032], [10.222, 8.695, 14.379], [5.79, 5.67, 16.368], [3.708, 1.219, 16.125], [9.578, 3.982, 17.124], [7.718, 6.165, 14.774], [7.152, 7.778, 16.706], [5.031, 9.317, 16.319], [1.903, 9.344, 15.429]]}, "structure_after_r2SCAN": {"cell_angstrom": [10.5, 10.5, 30.0], "elements": "Si Si Si O Si O Si O O O O Si Si Si Si O O Si O Si Si O O Si O Si O O Si O O Si O Si O Si Si O Si Si Si O O O O O O O O Si O O O O Si O O O O O O O O O O O O O O O O O O Hf Hf O O O O O O O O O Hf O O O O O O O O Hf O O O Hf O Hf O O Hf O Hf Hf Hf O O O Hf O O Hf Hf O O Hf O O Hf Hf O O O Hf Hf O O Hf Hf O Hf O O O O Hf Hf O O Hf O O P Dy O O O O O P P O O O P O P P O O O O O Dy O O O O", "tags": "10111100011101110101110110100110100001000111000001010100100100000101011121111211211122212221211122121122112222222211222211212111121121211212122111111111111111111111111111", "positions_angstrom": [[2.977, 7.144, 11.198], [4.583, 10.281, 6.194], [5.57, 6.073, 11.128], [0.889, 0.294, 11.114], [8.827, 9.082, 13.425], [8.284, 3.892, 10.174], [7.96, 3.932, 8.58], [3.571, 0.845, 5.436], [2.392, 4.998, 7.698], [3.098, 3.659, 16.115], [6.002, 6.852, 9.775], [7.953, 6.21, 13.076], [2.43, 1.911, 5.953], [3.023, 2.291, 15.211], [4.386, 3.236, 10.45], [3.116, 0.586, 9.91], [4.439, 0.126, 7.797], [1.676, 4.464, 11.637], [9.932, 1.533, 7.452], [9.302, 4.876, 10.969], [9.882, 10.271, 10.844], [4.426, 6.948, 11.869], [4.771, 2.489, 8.975], [2.412, 10.339, 11.152], [5.206, 4.575, 10.621], [3.667, 1.329, 8.599], [3.209, 6.569, 9.697], [2.744, 3.464, 5.525], [8.448, 7.494, 6.751], [8.286, 7.734, 12.723], [3.172, 0.501, 12.467], [3.612, 7.319, 6.481], [1.974, 6.059, 11.872], [7.721, 10.218, 6.013], [0.664, 5.128, 5.832], [2.115, 6.365, 8.53], [6.062, 6.389, 8.22], [3.868, 2.529, 13.789], [2.249, 4.91, 6.073], [8.604, 1.15, 8.306], [9.87, 1.815, 5.849], [2.832, 3.625, 10.8], [10.094, 8.767, 10.27], [8.987, 6.332, 10.283], [9.361, 3.34, 5.511], [0.924, 1.578, 5.384], [7.606, 2.42, 8.121], [9.434, 7.773, 8.029], [8.337, 8.736, 5.711], [9.899, 7.392, 9.494], [4.711, 6.505, 7.36], [1.488, 2.033, 14.757], [7.852, 10.403, 7.625], [9.114, 10.123, 12.238], [9.651, 4.77, 6.255], [9.295, 4.494, 7.828], [0.741, 6.54, 9.276], [6.132, 10.405, 5.667], [3.072, 6.178, 5.425], [9.048, 5.137, 12.55], [4.128, 8.732, 5.895], [7.008, 7.414, 7.445], [8.808, 6.131, 5.921], [6.715, 4.896, 8.209], [2.352, 7.602, 7.491], [10.148, 2.136, 12.985], [8.712, 0.802, 5.269], [2.558, 8.719, 11.218], [2.51, 1.845, 7.58], [9.071, 0.722, 9.802], [6.621, 5.822, 12.291], [0.306, 4.316, 10.796], [8.66, 1.393, 24.398], [3.693, 6.484, 20.177], [6.065, 8.595, 18.09], [7.401, 1.152, 19.926], [9.822, 10.004, 18.429], [8.63, 3.144, 22.444], [3.591, 5.054, 18.18], [9.797, 4.988, 20.926], [0.975, 8.379, 24.472], [6.354, 1.828, 16.138], [10.114, 3.506, 19.012], [9.826, 8.457, 20.795], [4.784, 4.882, 22.928], [8.663, 8.386, 24.408], [8.627, 10.133, 22.452], [4.794, 4.83, 20.723], [5.904, 3.135, 22.632], [3.414, 1.386, 24.41], [8.632, 6.644, 22.443], [2.64, 8.309, 17.946], [0.66, 6.638, 22.643], [3.658, 3.191, 20.222], [1.763, 6.93, 19.881], [7.504, 5.07, 20.001], [3.415, 8.377, 24.398], [7.374, 6.635, 24.025], [4.227, 1.354, 20.823], [10.04, 4.89, 22.93], [7.675, 3.105, 18.276], [2.473, 2.847, 18.463], [7.368, 3.139, 24.024], [3.38, 6.615, 22.45], [8.497, 6.784, 20.307], [3.504, 10.046, 20.312], [10.04, 8.385, 22.941], [3.374, 10.138, 22.454], [3.375, 3.126, 22.445], [3.413, 4.873, 24.404], [10.04, 1.387, 22.937], [0.973, 1.388, 24.467], [0.97, 4.887, 24.462], [7.371, 10.137, 24.032], [8.786, 10.238, 20.328], [0.242, 7.901, 16.653], [0.652, 3.137, 22.646], [2.124, 10.133, 24.042], [6.224, 8.383, 24.456], [0.653, 10.134, 22.658], [8.59, 3.141, 20.187], [6.422, 1.551, 18.131], [6.219, 4.886, 24.454], [2.276, 4.632, 20.556], [8.66, 4.894, 24.395], [6.311, 0.026, 15.418], [3.213, 9.73, 16.754], [1.654, 9.804, 19.974], [4.614, 10.15, 18.528], [2.123, 6.629, 24.035], [0.841, 8.347, 18.819], [5.253, 6.897, 18.841], [4.783, 1.387, 22.934], [4.371, 8.328, 20.823], [6.221, 1.392, 24.457], [9.772, 1.411, 20.816], [7.064, 10.223, 17.364], [4.791, 8.381, 22.932], [0.692, 5.155, 19.539], [5.899, 10.136, 22.648], [7.461, 8.494, 19.637], [2.124, 3.133, 24.033], [5.906, 6.631, 22.634], [10.151, 10.165, 15.883], [0.439, 8.835, 15.497], [6.01, 4.821, 18.365], [1.435, 0.31, 17.437], [7.824, 9.723, 14.46], [10.268, 3.807, 14.928], [4.89, 2.125, 11.584], [5.449, 0.572, 13.492], [10.433, 0.376, 17.278], [4.386, 1.401, 12.858], [9.733, 1.664, 17.125], [9.916, 6.68, 18.899], [1.509, 3.869, 13.128], [2.608, 4.067, 17.546], [8.027, 5.42, 17.04], [7.111, 6.194, 16.083], [0.458, 2.933, 13.905], [1.229, 4.75, 17.425], [5.085, 2.872, 18.795], [10.224, 8.501, 14.161], [5.766, 5.533, 16.145], [3.68, 1.045, 15.91], [9.495, 3.806, 16.949], [7.787, 6.081, 14.676], [7.117, 7.64, 16.567], [4.989, 9.133, 16.105], [1.901, 9.149, 15.214]]}, "notes_on_the_results": {"known_limit": "Where our DFT code holds a lanthanide's 4f shell in the core, it uses pslibrary's PAW files with an added f projector. That projector was set by agreement with VASP, so a repeat in VASP isn't wholly independent. "}, "run_times": ["melt and quench of 2 cells with the learned potential PET-MAD, 64 runs (170 atoms): 3,767 to 6,128 s each on 4 vCPUs (AMD EPYC).", "r²SCAN relaxation in our DFT code, 128 runs (170 atoms): 126 to 942 s each on 16 vCPUs (AMD EPYC, Intel Xeon).", "HSE06 single point in our DFT code, 4 runs (170 atoms): 458 to 932 s each on 16 vCPUs (AMD EPYC, Intel Xeon)."]}